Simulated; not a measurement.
{"formula": "La2Pd5Cu2In", "space_group": "P4/mbm", "property": "electric field gradients and quadrupole couplings", "method": {"name": "r²SCAN", "program": "our DFT code", "known_error": "In our tests on 74 crystals, 83 quadrupole couplings of various elements lay typically 10% from the measured ones, and within 25% four times in five, though small ones can be far off."}, "notes": ["The gradients are for atoms at rest. Vzz is the tensor's principal value of largest size. A coupling is the size of eQVzz/h, for the isotope's tabulated quadrupole moment Q (Stone, IAEA, INDC(NDS)-0833, 2021). A site's number counts its element's sites in the structure's order.", "Spin–orbit coupling is left out, which can move the gradients at and beside In. In our tests it moved some heavy elements' by next to nothing, and Bi's in Bi₂Se₃ by over half."], "caution": "Some of these results are doubtful; see the notes after them.", "structure": {"cell": {"a": 9.706, "c": 3.879}, "sites": [["La", "4g", 0.1763, 0.6763, 0], ["Pd", "2c", 0, 0.5, 0.5], ["Pd", "8j", 0.0657, 0.2098, 0.5], ["Cu", "4g", 0.3787, 0.8787, 0], ["In", "2a", 0, 0, 0]], "relaxed_in": "r²SCAN", "starting_structure": "a calculated one from the Alexandria database"}, "values": {"sites": {"La": {"Vzz_1e21_V_per_m2": 9.56, "asymmetry": 0.37, "isotope": "139La", "quadrupole_coupling_size_MHz": 47.6, "highest_NQR_line_MHz": 10.1}, "Pd1": {"Vzz_1e21_V_per_m2": -13.8, "asymmetry": 0.58, "isotope": "105Pd", "quadrupole_coupling_size_MHz": 220, "highest_NQR_line_MHz": 62.5}, "Pd2": {"Vzz_1e21_V_per_m2": -8.76, "asymmetry": 0.6, "isotope": "105Pd", "quadrupole_coupling_size_MHz": 140, "highest_NQR_line_MHz": 39.5}, "Cu": {"Vzz_1e21_V_per_m2": -6.14, "asymmetry": 0.69, "Vzz_axis": "along c", "isotope": "63Cu", "quadrupole_coupling_size_MHz": 32.7, "highest_NQR_line_MHz": 17.6}, "In": {"Vzz_1e21_V_per_m2": 3.93, "asymmetry": 0.0, "isotope": "115In", "quadrupole_coupling_size_MHz": 73.4, "highest_NQR_line_MHz": 12.2}}}, "ground_state": {"method": "r²SCAN", "program": "our DFT code", "energy_above_hull_meV_per_atom": 19, "magnetic_order": "none"}, "notes_on_the_results": {"notes": ["By Löwdin's projections, Cu's d orbitals hold 9.71 electrons, and dxy + dx²−y² − (dxz + dyz)/2 − dz² is 0.00, with z along the axis of Vzz. These counts move charge from anions to cations, so they compare only between sites with like neighbours, and to about 0.03 electron. A positive imbalance makes Vzz more positive, but uneven p orbitals, which aren't counted, often outweigh it.", "The gradient at Pd1 and Pd2 is what is left of large parts that cancel. In our repeats of gradients over 0.3 × 10²¹ V/m² that passed our other checks, our DFT code's and VASP's sizes differed by over a quarter at 3 of 36 sites of Pd and 12 of 55 of Pt.", "At La, Pd1, Pd2 and In, a coarser mesh of k-points may change the gradient by up to a quarter, or by 0.04 × 10²¹ V/m² where it is small."]}, "run_times": {"this_property": ["Our DFT code, r²SCAN single point with electric field gradients, 2 runs (20 atoms): 12 s (252 k-points) and 17 s (500 k-points) on 16 vCPUs (AMD EPYC).", "Our DFT code, r²SCAN single point (20 atoms, 252 k-points): 18 s on 16 vCPUs (AMD EPYC).", "Together these used 13 vCPU-minutes."]}}